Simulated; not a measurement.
{"title": "H₂O(g) → OH* + H*, at two bonded surface atoms (bare Ga and bare As) on GaAs(110)", "sort": "dissociative adsorption", "process": "epitaxy on GaAs from the vapour, or its doping, pretreatment or contamination", "equation": "H₂O(g) → OH* + H*", "surface": "GaAs(110): unreconstructed, and the face of cleavage rather than the usual one of growth. It is clean. The site is two bonded surface atoms (Ga and As), which are bare. In the equation, * marks a group on the surface.", "molecules": ["water"], "series": [{"series": "dissociative adsorption, as the reaction changes (crystal: GaAs; face: (110); cover of the other sites: none; at two bonded surface atoms (bare Ga and bare As))", "what_changes": "the reaction", "here": "H₂O(g) → OH* + H*"}, {"series": "dissociative adsorption, as the face changes (reaction: H₂O(g) → OH* + H*; crystal: GaAs; cover of the other sites: none)", "what_changes": "the face", "here": "(110), at two bonded surface atoms (bare Ga and bare As)"}, {"series": "dissociative adsorption, as the crystal changes (reaction: H₂O(g) → OH* + H*; face: (110); cover of the other sites: none; site: two bonded surface atoms)", "what_changes": "the crystal", "here": "GaAs, at two bonded surface atoms (bare Ga and bare As)"}, {"series": "dissociative adsorption, as the site changes (reaction: H₂O(g) → OH* + H*; crystal: GaAs; face: (110); cover of the other sites: none)", "what_changes": "the site", "here": "at two bonded surface atoms (bare Ga and bare As)"}], "method": {"slab": "The slab has 5 atomic layers, and was built at the bulk's r²SCAN+rVV10 lattice constants. Its lowest layer is held, as is the underside's ending of H. The top's reconstruction and cover were chosen, and weren't tested against others. For this record DFT relaxed all but the 24 held atoms of the slab's 72 (Ga₃₀As₃₀H₁₂), in a periodic cell of 11.98 by 11.30 Å at 90° (1.35 nm²) that is 25 Å high.", "dft": "Plane-wave PAW DFT in our DFT code, with a cutoff of 540 eV (around which the plane waves fade out), a 2×2 mesh of k-points shifted from Γ by 0.5 and 0.5 of a step, Gaussian smearing of 0.02 eV and a dipole correction. Each gas is one molecule in a box, at the same cutoff. Structures were converged on r²SCAN+rVV10's own forces, to 0.03 eV/Å unless a doubt says otherwise, by our optimiser, in which a learned potential only chooses the next point. Each energy is then a single point with a search for lower electronic states, magnetic ones included. The values in HSE06-D3(BJ), rev-vdW-DF2, RPBE and ωB97M-V are such single points on r²SCAN+rVV10's structures, and not those methods' own minima or saddles. RPBE has no dispersion term, so can put a state that dispersion binds, as it does a large adsorbed molecule, far too high.", "search": "Paths were searched with the potential PET-MAD (PET-MAD-S 1.6, learned from r²SCAN without spin), with D3(BJ) added. From 2 choices of reacting atoms it relaxed 96 poses with the bonds half made, tried to climb from 14 of them to saddles, and drove the bonds from 10 other starts, and found 7 paths, repeats included. The choices were of these sorts: OH goes to the Ga atom and H to the As atom; OH goes to the As atom and H to the Ga atom. 2 of the lowest paths were then tried in DFT. The record gives one that runs downhill from the gas if there is one, and otherwise the lowest, preferring those without side reactions. Each saddle has a negative curvature in DFT, and was followed down on both sides. A lower path, or another reaction altogether, may exist. Any barrier between the gas and the path's start wasn't searched for in DFT.", "zero_point_terms": "They are harmonic, from the vibrations of 9 atoms at and around the reacting bonds, with all the others held. Each is for r²SCAN+rVV10's own states, and needn't suit a method whose value is between others.", "warnings": "The optimiser's points go through the program's interface for dynamics, which can warn of a trajectory's energy whenever the search jumps to an unrelated structure. A real change of electronic state at a given structure shows against its single point, and is then listed as a doubt."}, "known_errors": ["This sort of step missed our check against measurements. Against 3 measured activation energies of hydrides' and HCl's sticking on Si(001) and Ge(001), with zero-point terms added and the lowest of our mechanisms for each, r²SCAN+rVV10 was off by 0.33 eV on average (98% of their mean size), and too low in each. On the same structures the error was 0.26 eV (77%) in HSE06-D3(BJ), 0.21 eV (62%) in rev-vdW-DF2, 0.19 eV (57%) in RPBE. An apparent activation energy of sticking is only a rough measure of the saddle's energy from the gas.", "In 94 random steps of this kind, a second search with two to four times the tries found a path more than 0.1 eV lower, or one with no barrier, in 6, where barriers averaged 1.0 eV. Six slower ones hadn't ended, and neither search can find a mechanism that wasn't among its routes.", "On our structures, mostly of non-metals, VASP's single points repeated 133 of r²SCAN+rVV10's barriers to 0.008 eV on average (1% of their mean size), and 159 reaction energies to 0.012 eV (1%). A finer k-mesh moved such values by under 0.01 eV on average (under 1%), and by 0.17 eV at most.", "Energies are electronic ones, extrapolated to no smearing, with no zero-point, thermal or entropy terms and no spin–orbit coupling. They hold for this slab and coverage, and the slab's size wasn't varied for this case."], "reacting_bonds": {"site_and_mechanism": "OH goes to the Ga atom and H to the As atom", "bonds_to_form": ["O73–Ga5", "H74–As2"], "bonds_to_break": ["O73–H74"]}, "outcome": "One saddle was found on the path.", "values": [{"quantity": "barrier", "definition": "The energy of the saddle less that of the adsorbed complex. The path itself starts 0.12 eV above the latter, and no barrier between those two was calculated.", "eV": {"r²SCAN+rVV10": 1.53, "HSE06-D3(BJ)": 1.63, "rev-vdW-DF2": 1.44, "RPBE": 1.43, "ωB97M-V": 1.71}, "agreement": "The slab's 4 methods with dispersion span 0.27 eV, or 18% of r²SCAN+rVV10's value.", "zero_point_term_to_add_eV": {"r²SCAN+rVV10": -0.19}}, {"quantity": "saddle's energy from the gas", "definition": "The energy of the saddle less that of the reactants apart. It's negative where the saddle lies below the gas's level.", "eV": {"r²SCAN+rVV10": 0.56, "HSE06-D3(BJ)": 0.71, "rev-vdW-DF2": 0.65, "RPBE": 1.02, "ωB97M-V": 0.78}, "agreement": "The slab's 4 methods with dispersion agree on the sign, and span 0.22 eV, or 39% of r²SCAN+rVV10's value. RPBE, without dispersion, has the same sign as r²SCAN+rVV10.", "zero_point_term_to_add_eV": {"r²SCAN+rVV10": -0.09}}, {"quantity": "reverse barrier", "definition": "The energy of the saddle less that of the path's end.", "eV": {"r²SCAN+rVV10": 0.62, "HSE06-D3(BJ)": 0.66, "rev-vdW-DF2": 0.56, "RPBE": 0.55, "ωB97M-V": 0.81}, "agreement": "The slab's 4 methods with dispersion span 0.25 eV, or 40% of r²SCAN+rVV10's value.", "zero_point_term_to_add_eV": {"r²SCAN+rVV10": -0.06}}, {"quantity": "adsorption energy", "definition": "The energy of the adsorbed complex less that of the reactants apart. It's negative where the gas binds, before it reacts. Only places near the reacting sites were searched.", "eV": {"r²SCAN+rVV10": -0.97, "HSE06-D3(BJ)": -0.92, "rev-vdW-DF2": -0.8, "RPBE": -0.41, "ωB97M-V": -0.93}, "agreement": "The slab's 4 methods with dispersion agree on the sign, and span 0.17 eV, or 18% of r²SCAN+rVV10's value. RPBE, without dispersion, has the same sign as r²SCAN+rVV10.", "zero_point_term_to_add_eV": {"r²SCAN+rVV10": 0.1}}, {"quantity": "reaction energy", "definition": "The energy of the path's end less that of the reactants apart. It's negative where the step releases energy. The product is the minimum in which this path ends, and may not be the lowest.", "eV": {"r²SCAN+rVV10": -0.06, "HSE06-D3(BJ)": 0.06, "rev-vdW-DF2": 0.08, "RPBE": 0.47, "ωB97M-V": -0.03}, "agreement": "The slab's 4 methods with dispersion disagree on the sign, and span 0.14 eV. RPBE, without dispersion, has the opposite sign to r²SCAN+rVV10.", "zero_point_term_to_add_eV": {"r²SCAN+rVV10": -0.03}}, {"quantity": "reaction energy to the lowest product found", "definition": "The same equation's energy, to the lowest product of a separate search over sites and conformers, which a learned potential proposed and DFT relaxed. No path to that product was calculated. This case's series take this value. Its route or site, before it relaxed: OH goes to the Ga atom and H to the As atom. In it As2 is bonded to H74, Ga4, Ga14 and Ga5; Ga5 is bonded to O73, As3, As17 and As2; O73 is bonded to H75 and Ga5; H74 is bonded to As2.", "eV": {"r²SCAN+rVV10": -0.54, "HSE06-D3(BJ)": -0.45, "rev-vdW-DF2": -0.35, "RPBE": 0.0, "ωB97M-V": -0.5}, "agreement": "The slab's 4 methods with dispersion agree on the sign, and span 0.19 eV, or 35% of r²SCAN+rVV10's value."}], "rate_constants": {"about": "log₁₀ of rates in s⁻¹ over one saddle at one site, by harmonic transition-state theory. Each takes its method's energies, and r²SCAN+rVV10's quantum vibrations of the atoms that the zero-point terms cover, with those under 50 cm⁻¹ raised to that. The spread is that of the methods with dispersion. It isn't the whole error, since tunnelling, other paths, anharmonic motion and the other atoms' entropy are left out. None is given where a barrier is too low for the theory, or from a molecule that the method binds by under 3kT. They haven't been checked against measurements, and aren't rates of growth or etching.", "tables": [{"of": "From the gas over the saddle. It's for a free site and an ideal gas at 1 Torr, and holds while adsorbed molecules mostly desorb again. None is given where they would mostly fill the site.", "rates": [{"celsius": 400, "log10_per_second": {"r²SCAN+rVV10": -1.1, "HSE06-D3(BJ)": -2.2, "rev-vdW-DF2": -1.7, "RPBE": -4.5, "ωB97M-V": -2.7}, "spread_in_decades": 1.6}, {"celsius": 550, "log10_per_second": {"r²SCAN+rVV10": -0.4, "HSE06-D3(BJ)": -1.3, "rev-vdW-DF2": -0.9, "RPBE": -3.2, "ωB97M-V": -1.7}, "spread_in_decades": 1.3}, {"celsius": 700, "log10_per_second": {"r²SCAN+rVV10": 0.1, "HSE06-D3(BJ)": -0.6, "rev-vdW-DF2": -0.3, "RPBE": -2.2, "ωB97M-V": -1.0}, "spread_in_decades": 1.1}]}, {"of": "From the adsorbed complex over the saddle. The molecule can desorb instead, so this doesn't rank gases by how readily they react.", "rates": [{"celsius": 400, "log10_per_second": {"r²SCAN+rVV10": 2.7, "HSE06-D3(BJ)": 2.0, "rev-vdW-DF2": 3.4, "RPBE": 3.5, "ωB97M-V": 1.4}, "spread_in_decades": 2.0}, {"celsius": 550, "log10_per_second": {"r²SCAN+rVV10": 4.6, "HSE06-D3(BJ)": 4.0, "rev-vdW-DF2": 5.2, "RPBE": 5.2, "ωB97M-V": 3.6}, "spread_in_decades": 1.6}, {"celsius": 700, "log10_per_second": {"r²SCAN+rVV10": 5.9, "HSE06-D3(BJ)": 5.4, "rev-vdW-DF2": 6.4, "RPBE": 6.5, "ωB97M-V": 5.0}, "spread_in_decades": 1.4}]}, {"of": "Backwards from the path's end over the saddle.", "rates": [{"celsius": 400, "log10_per_second": {"r²SCAN+rVV10": 8.2, "HSE06-D3(BJ)": 7.9, "rev-vdW-DF2": 8.6, "RPBE": 8.7, "ωB97M-V": 6.8}, "spread_in_decades": 1.8}, {"celsius": 550, "log10_per_second": {"r²SCAN+rVV10": 8.9, "HSE06-D3(BJ)": 8.7, "rev-vdW-DF2": 9.3, "RPBE": 9.4, "ωB97M-V": 7.8}, "spread_in_decades": 1.5}, {"celsius": 700, "log10_per_second": {"r²SCAN+rVV10": 9.5, "HSE06-D3(BJ)": 9.3, "rev-vdW-DF2": 9.8, "RPBE": 9.9, "ωB97M-V": 8.5}, "spread_in_decades": 1.3}]}]}, "states": {"about": "All of these are r²SCAN+rVV10's, unless a key names another method. An atom's number is its place in the cell, and a bonded neighbour is any atom within about 1.3 times the sum of the covalent radii, which at a saddle can be a mere contact. Energies count from the surface before the step, with any arriving gas far away. An imaginary wavenumber is from DFT's curvature along a direction that the optimiser's model gave, so its size is a lower limit. Stiff vibrations are the harmonic ones above 1300 cm⁻¹, of the atoms around the reacting bonds alone. A slab's gap and edges are those of the whole thin slab at its k-points, surface states and underside included, so they aren't the material's own. Those points omit Γ, so they can overstate even the slab's gap, and serve only to compare states. Where a molecule has no bound empty level, its LUMO is a state of its box. The dipole is the whole cell's, and is positive where its positive end is on top.", "in_order": [{"state": "the surface before the step", "is": "a minimum", "bonded_neighbours_Å": {"As2": "Ga5 2.42, Ga4 2.42, Ga14 2.47", "Ga5": "As17 2.41, As2 2.42, As3 2.42"}, "bader_charges_e": {"As2": -0.63, "Ga5": 0.67}, "gap_eV": {"r²SCAN+rVV10": 1.73, "HSE06-D3(BJ)": 2.11}, "band_edges_from_the_vacuum_eV": {"r²SCAN+rVV10": {"highest_filled": -5.48, "lowest_empty": -3.75}, "HSE06-D3(BJ)": {"highest_filled": -5.66, "lowest_empty": -3.54}}, "dipole_e_Å": -0.12}, {"state": "the arriving gas", "is": "a molecule of H₂O", "lengths_Å": {"O73–H74": 0.96}, "stiff_vibrations_per_cm": [1642, 3812, 3915], "bonded_neighbours_Å": {"O73": "H74 0.96, H75 0.96", "H74": "O73 0.96"}, "bader_charges_e": {"O73": -1.14, "H74": 0.57}, "homo_lumo_gap_eV": {"r²SCAN+rVV10": 7.22, "HSE06-D3(BJ)": 7.97}}, {"state": "the adsorbed complex", "is": "a minimum off the path, the lowest that was found with the gas whole, which may lie at another site", "energy_eV": -0.97, "lengths_Å": {"O73–H74": 0.98, "O73–Ga5": 2.13, "H74–Ga5": 2.64}, "stiff_vibrations_per_cm": [1630, 3510, 3557], "bonded_neighbours_Å": {"Ga5": "O73 2.13, As17 2.43, As2 2.45, As3 2.45", "O73": "H75 0.98, H74 0.98, Ga5 2.13", "H74": "O73 0.98"}, "bader_charges_e": {"Ga5": 0.87, "O73": -1.2, "H74": 0.6, "sum over the atoms from the gas": 0.0}, "gap_eV": {"r²SCAN+rVV10": 1.78, "HSE06-D3(BJ)": 2.17}, "dipole_e_Å": -0.03}, {"state": "the path's start", "is": "a minimum", "energy_eV": -0.85, "lengths_Å": {"O73–Ga5": 2.14, "H74–As2": 3.24, "O73–H74": 0.97}}, {"state": "the saddle", "is": "a saddle", "energy_eV": 0.56, "lengths_Å": {"O73–Ga5": 1.88, "H74–As2": 1.69, "O73–H74": 1.47}, "angles_deg": {"H74–O73–Ga5": 71, "O73–H74–As2": 165}, "imaginary_wavenumber_per_cm": 751, "stiff_vibrations_per_cm": [3673], "bonded_neighbours_Å": {"As2": "H74 1.69, Ga4 2.41, Ga14 2.47, Ga5 2.98", "Ga5": "O73 1.88, H74 1.99, As3 2.39, As17 2.40, As2 2.98", "O73": "H75 0.97, Ga5 1.88", "H74": "As2 1.69, Ga5 1.99"}, "bader_charges_e": {"As2": -0.53, "Ga5": 1.02, "O73": -1.17, "H74": 0.11, "sum over the atoms from the gas": -0.49}, "gap_eV": {"r²SCAN+rVV10": 1.81, "HSE06-D3(BJ)": 2.2}, "dipole_e_Å": -0.25, "other_bonds_since_the_reactants": "As2–Ga5 parted"}, {"state": "the path's end", "is": "a minimum", "energy_eV": -0.06, "lengths_Å": {"O73–Ga5": 1.78, "H74–As2": 1.54, "O73–H74": 2.94}, "stiff_vibrations_per_cm": [1991, 3761], "bonded_neighbours_Å": {"As2": "H74 1.54, Ga4 2.41, Ga14 2.47", "Ga5": "O73 1.78, As3 2.39, As17 2.43", "O73": "H75 0.96, Ga5 1.78", "H74": "As2 1.54"}, "bader_charges_e": {"As2": -0.17, "Ga5": 1.11, "O73": -1.2, "H74": -0.31, "sum over the atoms from the gas": -0.95}, "gap_eV": {"r²SCAN+rVV10": 1.83, "HSE06-D3(BJ)": 2.22}, "dipole_e_Å": -0.31, "other_bonds_since_the_reactants": "As2–Ga5 parted"}]}, "structures": {"about": "Positions in Å of the reacting groups and the atoms that hold them, with the vacuum along +z. The slab is periodic in its plane, so two bonded atoms may be printed a cell apart. The minima and saddles are r²SCAN+rVV10's.", "the path's start": "As2 3.98 1.15 15.48; As3 7.96 1.19 15.51; Ga4 1.99 2.33 14.82; Ga5 5.96 2.50 15.00; Ga14 3.99 -0.05 13.34; As17 5.99 4.16 13.22; O73 5.76 3.89 16.62; H74 5.21 3.51 17.32; H75 5.31 4.72 16.35", "the saddle": "As2 3.83 1.04 15.58; As3 7.98 1.11 15.51; Ga4 1.89 2.27 14.85; Ga5 6.25 2.69 15.05; Ga14 4.03 0.01 13.34; As17 5.99 4.17 13.18; O73 5.51 3.49 16.59; H74 4.57 2.46 16.09; H75 5.13 4.37 16.42", "the path's end": "As2 3.91 1.17 15.43; As3 8.01 1.13 15.53; Ga4 1.88 2.31 14.81; Ga5 6.50 2.96 15.26; Ga14 3.94 -0.08 13.30; As17 6.04 4.19 13.22; O73 6.08 3.80 16.78; H74 4.68 2.28 14.69; H75 5.56 4.60 16.65"}, "run_times": ["relaxations with the learned potential PET-MAD and D3(BJ) (72 atoms): 32 s on 8 vCPUs (AMD EPYC).", "search for the step's paths with the learned potential PET-MAD and D3(BJ) (75 atoms): 1,080 s on 16 vCPUs (AMD EPYC).", "r²SCAN+rVV10 relaxation in our DFT code, with the learned potential PET-MAD choosing the steps, 5 runs (72 to 75 atoms): 71 to 149 s each on 16 vCPUs (AMD EPYC, Intel Xeon).", "r²SCAN+rVV10 single point in our DFT code, with a search for lower electronic states, 8 runs (72 to 75 atoms): 142 to 485 s each on 16 vCPUs (AMD EPYC, Intel Xeon).", "r²SCAN+rVV10 relaxation of a molecule in our DFT code, with the learned potential PET-MAD choosing the steps (3 atoms): 17 s on 8 vCPUs (AMD EPYC).", "r²SCAN+rVV10 single point of a molecule in our DFT code, with a search for lower electronic states (3 atoms): 13 s on 8 vCPUs (AMD EPYC).", "r²SCAN+rVV10 search for saddles and their ends in our DFT code, with the learned potential PET-MAD choosing the steps (75 atoms): 830 s on 16 vCPUs (Intel Xeon).", "rev-vdW-DF2 single point of a molecule in our DFT code, with a search for lower electronic states (3 atoms): 9 s on 8 vCPUs (AMD EPYC).", "RPBE single point of a molecule in our DFT code, with a search for lower electronic states (3 atoms): 5 s on 8 vCPUs (AMD EPYC).", "HSE06-D3(BJ) single point of a molecule in our DFT code, with a search for lower electronic states (3 atoms): 10 s on 8 vCPUs (AMD EPYC).", "ωB97M-V single point of a molecule in our DFT code, with a search for lower electronic states (3 atoms): 30 s on 8 vCPUs (AMD EPYC).", "rev-vdW-DF2 single point in our DFT code, with a search for lower electronic states, 2 runs (72 to 75 atoms): 107 to 254 s each on 16 vCPUs (Intel Xeon).", "RPBE single point in our DFT code, with a search for lower electronic states, 2 runs (72 to 75 atoms): 87 to 109 s each on 16 vCPUs (AMD EPYC, Intel Xeon).", "HSE06-D3(BJ) single point in our DFT code, with a search for lower electronic states, 2 runs (72 to 75 atoms): 24 to 25 s each on one H100.", "ωB97M-V single point in our DFT code, with a search for lower electronic states, 2 runs (72 to 75 atoms): 59 to 69 s each on one H100.", "rev-vdW-DF2 single points on 3 structures in our DFT code, with a search for lower electronic states (75 atoms): 498 s on 16 vCPUs (Intel Xeon).", "RPBE single points on 3 structures in our DFT code, with a search for lower electronic states (75 atoms): 193 s on 16 vCPUs (AMD EPYC).", "HSE06-D3(BJ) single points on 3 structures in our DFT code, with a search for lower electronic states (75 atoms): 75 s on one H100.", "ωB97M-V single points on 3 structures in our DFT code, with a search for lower electronic states (75 atoms): 195 s on one H100.", "r²SCAN+rVV10 force constants by finite differences in our DFT code, 4 runs (72 to 75 atoms): 761 to 1,497 s each on 16 vCPUs (AMD EPYC, Intel Xeon).", "r²SCAN+rVV10 force constants by finite differences in our DFT code (3 atoms): 33 s on 8 vCPUs (AMD EPYC).", "search for the lowest product with the learned potential PET-MAD and D3(BJ) (75 atoms): 328 s on 16 vCPUs (AMD EPYC)."]}